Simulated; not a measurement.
{"formula": "ZrAu2", "space_group": "I4/mmm", "property": "relaxed structure and ground state", "method": {"name": "PBE0", "program": "dft", "in_general": "The crystal is relaxed with density functional theory in a plane-wave PAW code, using PBE0, a hybrid functional with a quarter of exact exchange, with spin. DFT starts from a learned potential's guess (PET-MAD or PET-OMat) where that lies near the starting structure, and from the starting structure too where the guess goes far. A few collinear magnetic orders are tried wherever a moment survives, and the relaxation keeps the starting symmetry unless such an order lowers it. All this is at 0 K, for perfectly ordered crystals, without zero-point energy, spin–orbit coupling, a Hubbard U or long-range dispersion forces. Here r²SCAN relaxes each crystal first and searches its magnetic orders. PBE0 then relaxes it again on a coarser k-mesh, and its energy is corrected to the usual mesh by the change that r²SCAN shows between the two. In HSE06, where we tested it, that leaves an error of about 2 meV per atom in an insulator, and up to 20 in a metal. Where both functionals give a crystal no moments and a gap of over 0.15 eV, and r²SCAN shows that the coarser mesh displaces its structure, that is corrected in the same way."}, "notes": ["PBE0 began from r²SCAN's result, and ran on a coarser k-mesh. Its energy is corrected to the usual mesh by the change that r²SCAN shows between the two, which in a metal leaves it uncertain by 5 to 20 meV per atom."], "structure": {"cell": {"a": 3.569, "c": 8.789}, "sites": [["Zr", "2a", 0, 0, 0], ["Au", "4e", 0, 0, 0.3316]], "relaxed_in": "PBE0", "starting_structure": "a calculated one from the Materials Project", "before_relaxation": {"space_group": "I4/mmm", "cell": {"a": 3.57, "c": 8.831}, "sites": [["Zr", "2a", 0, 0, 0], ["Au", "4e", 0, 0, 0.3317]]}}, "values": {"volume_Å3_per_atom": 18.66, "density_g_per_cm3": 14.39, "formation_energy_eV_per_atom": -0.622, "band_gap_eV": 0.0, "magnetic_order": "antiferromagnetic", "net_spin_moment_μB_per_formula_unit": 0.0, "largest_atomic_spin_moment_μB": 0.22}, "notes_on_the_results": {"notes": ["Relaxed ZrAu₂: space group I4/mmm, 3 atoms in the primitive cell, 18.66 Å³ per atom, 14.39 g/cm³", "Neighbours: Zr has 10 Au (2 at 2.91 and 8 at 2.93 Å) and 4 Zr at 3.57 Å. Au has 5 Au (4 at 2.90 and 1 at 2.96 Å) and 5 Zr (1 at 2.91 and 4 at 2.93 Å).", "Formation energy: −0.622 eV per atom, from hcp Zr (space group P6_3/mmc) and fcc Au (space group Fm-3m).", "Magnetism: undecided, since PBE0 can't rank its best parallel and opposed orders. The results here are for the one that is antiferromagnetic, with no net moment. Spins are parallel out to 5.05 Å, and opposed in all of the Zr–Zr pairs at 5.07 Å and in 4/5 at 7.15 Å. The spins form alternating (001) layers, 4.4 Å apart. The moments within atomic spheres, whose radii are about 0.4 of each atom's shortest bond and so grow with it, are Zr ±0.22 μB. r²SCAN searched the magnetic orders from six collinear starts, and its best with opposed spins was then relaxed in PBE0, as were parallel spins. In PBE0 it lies 4.9 meV per Zr below them, give or take 60 on these k-meshes, which is too little to rank them. The order that can't be ranked against this one has a net moment. In r²SCAN itself, the best order with opposed spins lies 1.2 meV per Zr below parallel spins.", "r²SCAN had relaxed the crystal to 18.76 Å³ per atom.", "Band gap (PBE0): none, so it is a metal."]}, "run_times": {"this_calculation": ["r²SCAN single point, 9 runs: from 4 s (3 atoms, 576 k-points, light settings) to 22 s (3 atoms, 4,000 k-points, spin-polarised) on 4 vCPUs (AMD EPYC), summing to 92 s.", "r²SCAN single point, 2 runs (spin-polarised): 12 s (6 atoms, 2,000 k-points) and 37 s (12 atoms, 144 k-points, light settings) on 16 vCPUs.", "r²SCAN relaxation (3 atoms, 600 k-points, spin-polarised, 5 steps): 12 s on 4 vCPUs (AMD EPYC).", "r²SCAN relaxation (3 atoms, 4,000 k-points, spin-polarised, 4 steps): 16 s on 16 vCPUs (AMD EPYC).", "r²SCAN single point (6 atoms, 288 k-points, spin-polarised, light settings): 19 s on 4 vCPUs (AMD EPYC).", "PBE0 single point, 2 runs (spin-polarised): 2.1 min (3 atoms, 432 k-points) and 2.4 min (6 atoms, 216 k-points) on 16 vCPUs.", "PBE0 relaxation, 2 runs (spin-polarised, 4 steps): 3.2 min (3 atoms, 432 k-points) and 5.1 min (6 atoms, 216 k-points) on 16 vCPUs.", "Together these used 3.8 vCPU-hours."]}}